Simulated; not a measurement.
{"material": "NaSbO₃/Ba₀.₅Pb₀.₅Zr₀.₂₅Ge₀.₇₅O₃ on LSAT(001)", "family": "junctions of perovskite oxides", "design": {"substrate": "LSAT", "face": "001", "first": "NaSbO3", "second": "Ba0.5Pb0.5Zr0.25Ge0.75O3"}, "junction": "NaSbO₃/Ba₀.₅Pb₀.₅Zr₀.₂₅Ge₀.₇₅O₃ on LSAT(001)", "structure": "perovskite", "substrate": "LSAT", "face": "(001)", "method": {"program": "dft", "version": "0.2.0 for most permittivities and relaxations of superlattices", "settings": "PAW at 520 eV. Each layer is relaxed in r²SCAN as a strained bulk crystal. Its band edges are those of a dielectric-dependent hybrid, which is PBE0 with its share of exact exchange set once to the inverse of the layer's electronic permittivity in r²SCAN. r²SCAN adds the shifts from a finer k-mesh and from spin–orbit coupling. The potentials at the atoms of an r²SCAN superlattice line up the two layers, whose middles are held while the interfaces relax, and the barriers are the mean of its two interfaces'."}, "check_against_measurements": {"summary": "The barrier for holes was compared with five measured junctions (Schafranek et al., 2011; Treske et al., 2015; Baniecki et al., 2017; Kim et al., 2019; Hoffmann et al., 2026), which are too few for a verdict. Two of the five are photoemission values that their authors think 0.3 and 0.4 eV too small, and two more junctions were left out since laboratories disagree. Its mean error was 0.58 eV in a value, more than the measured values' mean size of 0.34 eV, and 0.43 eV in a change between two junctions, which beats predicting no change (0.73 eV) only through one of the five. Two barriers calculated as 1.1 eV were measured as 0.16 and 0.30 eV, and one calculated as −0.54 eV as 0.15 eV. HSE06, which hadn't been chosen beforehand, did better on the same five, with 0.37 eV in a value and 0.16 eV in a change. The barrier for electrons did worse than predicting no change, with a mean error of 1.2 eV on six junctions, whose values were derived from valence offsets and gaps, or from tunnelling fits that their authors call underestimates (Kim et al., 2017 and 2019; Cho et al., 2021). Alloys and the gaps are unchecked.", "properties": {"barrier for holes": {"bar": "missed, with too few cases, an error in a change of 0.43 eV, against a bar of 0.35 and 0.73 for predicting no change, and an error in a value of 0.58 eV, against a bar of 0.17", "least_change_taken_as_resolved": "0.75 eV"}}, "failed": {"barrier for electrons": "an error in a change of 0.83 eV, against a bar of 0.13 and 0.27 for predicting no change"}}, "warnings": "An alloy is one small ordered cell, the interfaces are undoped, and the atoms don't vibrate. Whether a layer could be grown, or would relax its strain, separate or take another structure, is untested. Each bulk layer keeps a centre of inversion, so a ferroelectric is calculated unpolarised. The superlattice's free planes can polarise. In five junctions with a titanate, barring their moves in the plane changed the r²SCAN line-up by up to 0.05 eV. Relaxed in the DFT code's r²SCAN, eleven alloys' lattice constants lay from 0.1% below to 0.8% above the interpolated ones, so an alloy's strains can be out by that much. Two B cations in equal amounts are in rock-salt order, whose gap may be far from a random alloy's. The layers share an AO plane at one interface and a BO₂ plane at the other, and the barriers are the mean of the two. Those planes leave no charge even where the cations' valences differ, so any electron gas is left out.", "definitions": "The barrier for electrons is the second layer's conduction edge less the first's, and that for holes is the first's valence edge less the second's. Of the four methods, the last is the result, and the only one that the check against measurements speaks of. The substrate only sets the lattice in the plane. Strain is positive under tension, against a lattice that in an alloy is interpolated linearly between calculated ones.", "barriers_from_the_first_layer_into_the_second_eV": {"r²SCAN": {"electrons": 1.349, "holes": -0.921}, "HSE06": {"electrons": 1.581, "holes": -1.274}, "dielectric-dependent hybrid": {"electrons": 1.405, "holes": -1.597}, "that hybrid with spin–orbit coupling": {"electrons": 1.381, "holes": -1.609}}, "calculated_alignment": "staggered (type II)", "layers": [{"material": "NaSbO₃", "is_an_ordered_model_of_an_alloy": false, "strains_along_the_cell_vectors_in_the_plane_percent": [0.68, 0.68], "principal_strains_in_the_plane_percent": [0.68, 0.68], "strain_along_the_growth_percent": -0.15, "mean_bonds_A": {"Sb–O": 1.986}, "mean_B_O_B_angles_degrees": {"in the plane": 152.2, "across the plane": 151.0}, "electronic_permittivity_r2scan": 3.94, "share_of_exact_exchange": 0.254, "orbitals_of_the_edges_r2scan": {"valence": {"O 2p": 0.999}, "conduction": {"O 2s": 0.178, "O 2p": 0.435, "Sb 5s": 0.322, "Na 3s": 0.062}}, "gap_eV": {"r²SCAN": 1.981, "HSE06": 2.869, "dielectric-dependent hybrid": 3.63, "that hybrid with spin–orbit coupling": 3.635}, "structure_before_relaxing_A": {"symbols": ["O", "O", "O", "O", "O", "O", "O", "O", "O", "O", "O", "O", "Sb", "Sb", "Sb", "Sb", "Na", "Na", "Na", "Na"], "cell": [[5.463, 0.0, 0.0], [0.0, 5.463, 0.0], [0.0, 0.0, 7.641777]], "positions": [[1.229175, 1.502325, -0.191057], [3.960675, 1.229175, 0.191057], [1.502325, 4.233825, -0.191057], [4.233825, 3.960675, 0.191057], [0.273131, 0.0, 1.910444], [2.458369, 2.7315, 1.910444], [1.229175, 1.502325, 4.011946], [3.960675, 1.229175, 3.629831], [1.502325, 4.233825, 4.011946], [4.233825, 3.960675, 3.629831], [-0.273131, 0.0, 5.731333], [3.004631, 2.7315, 5.731333], [0.0, 0.0, 0.0], [2.7315, 2.7315, 0.0], [0.0, 0.0, 3.820888], [2.7315, 2.7315, 3.820888], [2.7315, 0.0, 1.910444], [0.0, 2.7315, 1.910444], [2.7315, 0.0, 5.731333], [0.0, 2.7315, 5.731333]]}, "structure_after_relaxing_A": {"symbols": ["O", "O", "O", "O", "O", "O", "O", "O", "O", "O", "O", "O", "Sb", "Sb", "Sb", "Sb", "Na", "Na", "Na", "Na"], "cell": [[5.463, 0.0, 0.0], [0.0, 5.463, 0.0], [0.0, 0.0, 7.66135]], "positions": [[1.125938, 1.596464, 7.317], [3.857438, 1.135036, 0.344351], [1.605562, 4.327964, 7.317], [4.337062, 3.866536, 0.344351], [0.480039, 0.122863, 1.915338], [2.251461, 2.854363, 1.915338], [1.125938, 1.596464, 4.175026], [3.857438, 1.135036, 3.486324], [1.605562, 4.327964, 4.175026], [4.337062, 3.866536, 3.486324], [4.982961, -0.122863, 5.746013], [3.211539, 2.608637, 5.746013], [0.0, 0.0, 0.0], [2.7315, 2.7315, 0.0], [0.0, 0.0, 3.830675], [2.7315, 2.7315, 3.830675], [2.771149, -0.197949, 1.915338], [-0.039649, 2.533551, 1.915338], [2.691851, 0.197949, 5.746013], [0.039649, 2.929449, 5.746013]]}}, {"material": "Ba₀.₅Pb₀.₅Zr₀.₂₅Ge₀.₇₅O₃", "is_an_ordered_model_of_an_alloy": true, "strains_along_the_cell_vectors_in_the_plane_percent": [-2.25, -2.25], "principal_strains_in_the_plane_percent": [-2.25, -2.25], "strain_along_the_growth_percent": 2.4, "mean_bonds_A": {"Zr–O": 2.073, "Ge–O": 1.925}, "mean_B_O_B_angles_degrees": {"in the plane": 178.7, "across the plane": 180.0}, "electronic_permittivity_r2scan": 5.11, "share_of_exact_exchange": 0.196, "orbitals_of_the_edges_r2scan": {"valence": {"O 2p": 0.686, "Ge 4p": 0.012, "Pb 6s": 0.297}, "conduction": {"O 2s": 0.144, "O 2p": 0.256, "Zr 5s": 0.025, "Zr 4d": 0.015, "Ge 4s": 0.539, "Pb 6s": 0.007}}, "gap_eV": {"r²SCAN": 2.409, "HSE06": 3.176, "dielectric-dependent hybrid": 3.438, "that hybrid with spin–orbit coupling": 3.408}, "structure_before_relaxing_A": {"symbols": ["O", "O", "O", "O", "O", "O", "O", "O", "O", "O", "O", "O", "Zr", "Ge", "Ge", "Ge", "Ba", "Pb", "Ba", "Pb"], "cell": [[5.463, 0.0, 0.0], [0.0, 5.463, 0.0], [0.0, 0.0, 8.011867]], "positions": [[1.229175, 1.502325, -0.200323], [3.960675, 1.229175, 0.200323], [1.502325, 4.233825, -0.200323], [4.233825, 3.960675, 0.200323], [0.273114, 0.0, 2.002967], [2.458386, 2.7315, 2.002967], [1.229175, 1.502325, 4.206256], [3.960675, 1.229175, 3.80561], [1.502325, 4.233825, 4.206256], [4.233825, 3.960675, 3.80561], [-0.273114, 0.0, 6.0089], [3.004614, 2.7315, 6.0089], [0.0, 0.0, 0.0], [2.7315, 2.7315, 0.0], [0.0, 0.0, 4.005933], [2.7315, 2.7315, 4.005933], [2.7315, 0.0, 2.002967], [0.0, 2.7315, 2.002967], [2.7315, 0.0, 6.0089], [0.0, 2.7315, 6.0089]]}, "structure_after_relaxing_A": {"symbols": ["O", "O", "O", "O", "O", "O", "O", "O", "O", "O", "O", "O", "Zr", "Ge", "Ge", "Ge", "Ba", "Pb", "Ba", "Pb"], "cell": [[5.463, 0.0, 0.0], [0.0, 5.463, 0.0], [-3.8e-05, -2.6e-05, 8.092316]], "positions": [[1.447001, 1.435782, 8.092261], [4.01593, 1.435775, 9.4e-05], [1.447032, 4.027198, 8.092222], [4.01596, 4.027192, 5.4e-05], [0.000232, -3e-05, 2.14257], [2.730561, 2.73152, 2.143473], [1.33316, 1.38563, 4.046301], [4.129955, 1.385787, 4.045995], [1.333006, 4.077186, 4.046321], [4.129801, 4.077344, 4.046015], [5.46273, 4e-06, 5.949745], [2.732401, 2.731454, 5.948843], [-0.0, -0.0, 0.0], [2.7315, 2.7315, 0.0], [-1.9e-05, -1.3e-05, 4.046158], [2.731481, 2.731487, 4.046158], [2.731668, -5e-06, 2.07917], [0.001004, 2.731497, 2.174821], [2.731294, -2.1e-05, 6.013146], [-0.001042, 2.731477, 5.917495]]}}], "superlattice": {"thicknesses_A": {"Ba₀.₅Pb₀.₅Zr₀.₂₅Ge₀.₇₅O₃": 22.3, "NaSbO₃": 24.9}, "atoms_held": [1, 3, 6, 8, 11, 14, 17, 20, 23, 26, 29, 31, 34, 36, 39, 42, 45, 48, 51, 53, 56, 59, 63, 66, 70, 73, 76, 79, 82, 85, 89, 92, 95, 98, 102, 105, 108, 111, 115, 118], "structure_before_relaxing_A": {"symbols": ["O", "O", "O", "O", "O", "O", "O", "O", "O", "O", "O", "O", "O", "O", "O", "O", "O", "O", "O", "O", "O", "O", "O", "O", "O", "O", "O", "O", "O", "O", "O", "O", "O", "Zr", "Zr", "Zr", "Ge", "Ge", "Ge", "Ge", "Ge", "Ge", "Ge", "Ge", "Ba", "Ba", "Ba", "Pb", "Pb", "Pb", "Ba", "Ba", "Pb", "Pb", "Pb", "O", "O", "O", "O", "O", "O", "O", "O", "O", "O", "O", "O", "O", "O", "O", "O", "O", "O", "O", "O", "O", "O", "O", "O", "O", "O", "O", "O", "O", "O", "O", "O", "O", "O", "O", "O", "O", "O", "O", "Sb", "Sb", "Sb", "Sb", "Sb", "Sb", "Sb", "Sb", "Sb", "Sb", "Sb", "Sb", "Sb", "Na", "Na", "Na", "Na", "Na", "Na", "Na", "Na", "Na", "Na", "Na", "Na", "Na"], "cell": [[5.463, 0.0, 0.0], [0.0, 5.463, 0.0], [-0.000104, -7.1e-05, 47.153256]], "positions": [[1.446935, 1.435737, 47.153202], [1.447001, 1.435782, 8.092261], [1.446963, 1.435756, 16.184577], [4.015892, 1.435749, 8.09241], [4.015854, 1.435723, 16.184726], [1.446966, 4.027153, 47.153163], [1.447032, 4.027198, 8.092222], [1.446994, 4.027172, 16.184538], [4.015922, 4.027166, 8.09237], [4.015884, 4.02714, 16.184686], [0.000232, 5.46297, 2.14257], [0.000194, 5.462944, 10.234886], [0.000156, 5.462918, 18.327202], [2.730561, 2.73152, 2.143473], [2.730523, 2.731494, 10.235789], [2.730485, 2.731468, 18.328105], [1.33316, 1.38563, 4.046301], [1.333122, 1.385604, 12.138617], [1.333084, 1.385578, 20.230933], [4.129955, 1.385787, 4.045995], [4.129917, 1.385761, 12.138311], [4.129879, 1.385735, 20.230627], [1.333006, 4.077186, 4.046321], [1.332968, 4.07716, 12.138637], [1.33293, 4.077134, 20.230953], [4.129801, 4.077344, 4.046015], [4.129763, 4.077318, 12.138331], [4.129725, 4.077292, 20.230647], [5.46273, 4e-06, 5.949745], [5.462692, 5.462978, 14.042061], [2.732401, 2.731454, 5.948843], [2.732363, 2.731428, 14.041159], [2.732325, 2.731402, 22.133475], [0.0, 0.0, 0.0], [5.462962, 5.462974, 8.092316], [5.462924, 5.462948, 16.184632], [2.731462, 2.731474, 8.092316], [2.731424, 2.731448, 16.184632], [5.462981, 5.462987, 4.046158], [5.462943, 5.462961, 12.138474], [5.462905, 5.462935, 20.23079], [2.731481, 2.731487, 4.046158], [2.731443, 2.731461, 12.138474], [2.731405, 2.731435, 20.23079], [2.731668, 5.462995, 2.07917], [2.73163, 5.462969, 10.171486], [2.731592, 5.462943, 18.263802], [0.001004, 2.731497, 2.174821], [0.000966, 2.731471, 10.267137], [0.000928, 2.731445, 18.359453], [2.731294, 5.462979, 6.013146], [2.731256, 5.462953, 14.105462], [5.461958, 2.731477, 5.917495], [5.46192, 2.731451, 14.009811], [5.461882, 2.731425, 22.102127], [1.125834, 1.596392, 23.824856], [1.125834, 1.596392, 31.486206], [1.125834, 1.596392, 39.147556], [3.857334, 1.134964, 24.513557], [3.857333, 1.134964, 32.174907], [3.857334, 1.134964, 39.836257], [3.857438, 1.135036, 0.344351], [1.605457, 4.327892, 23.824856], [1.605457, 4.327892, 31.486206], [1.605458, 4.327892, 39.147556], [4.336958, 3.866464, 24.513557], [4.336958, 3.866464, 32.174907], [4.336958, 3.866464, 39.836257], [4.337062, 3.866536, 0.344351], [0.479934, 0.122792, 26.084544], [0.479934, 0.122792, 33.745894], [0.479934, 0.122792, 41.407244], [2.251356, 2.854292, 26.084544], [2.251356, 2.854292, 33.745894], [2.251356, 2.854292, 41.407244], [1.125834, 1.596392, 28.344232], [1.125834, 1.596392, 36.005582], [1.125834, 1.596392, 43.666932], [3.857334, 1.134964, 27.65553], [3.857334, 1.134964, 35.31688], [3.857334, 1.134964, 42.97823], [1.605457, 4.327892, 28.344232], [1.605458, 4.327892, 36.005582], [1.605457, 4.327892, 43.666932], [4.336958, 3.866464, 27.65553], [4.336958, 3.866464, 35.31688], [4.336958, 3.866464, 42.97823], [4.982857, 5.340066, 22.253869], [4.982857, 5.340066, 29.915219], [4.982857, 5.340066, 37.576569], [4.982857, 5.340066, 45.237919], [3.211434, 2.608566, 29.915219], [3.211434, 2.608566, 37.576569], [3.211434, 2.608566, 45.237919], [5.462896, 5.462928, 24.169206], [5.462896, 5.462928, 31.830556], [5.462896, 5.462928, 39.491906], [2.731396, 2.731429, 24.169206], [2.731396, 2.731429, 31.830556], [2.731396, 2.731429, 39.491906], [2.7315, 2.7315, -0.0], [5.462896, 5.462928, 27.999881], [5.462896, 5.462928, 35.661231], [5.462895, 5.462929, 43.322581], [2.731396, 2.731429, 27.999881], [2.731396, 2.731429, 35.661231], [2.731396, 2.731429, 43.322581], [2.771044, 5.26498, 26.084544], [2.771044, 5.26498, 33.745894], [2.771044, 5.26498, 41.407244], [5.423246, 2.53348, 26.084544], [5.423246, 2.53348, 33.745894], [5.423246, 2.53348, 41.407244], [2.691747, 0.197878, 22.253869], [2.691747, 0.197878, 29.915219], [2.691747, 0.197878, 37.576569], [2.691747, 0.197878, 45.237919], [0.039545, 2.929378, 29.915219], [0.039545, 2.929378, 37.576569], [0.039545, 2.929378, 45.237919]]}, "structure_after_relaxing_A": {"symbols": ["O", "O", "O", "O", "O", "O", "O", "O", "O", "O", "O", "O", "O", "O", "O", "O", "O", "O", "O", "O", "O", "O", "O", "O", "O", "O", "O", "O", "O", "O", "O", "O", "O", "Zr", "Zr", "Zr", "Ge", "Ge", "Ge", "Ge", "Ge", "Ge", "Ge", "Ge", "Ba", "Ba", "Ba", "Pb", "Pb", "Pb", "Ba", "Ba", "Pb", "Pb", "Pb", "O", "O", "O", "O", "O", "O", "O", "O", "O", "O", "O", "O", "O", "O", "O", "O", "O", "O", "O", "O", "O", "O", "O", "O", "O", "O", "O", "O", "O", "O", "O", "O", "O", "O", "O", "O", "O", "O", "O", "Sb", "Sb", "Sb", "Sb", "Sb", "Sb", "Sb", "Sb", "Sb", "Sb", "Sb", "Sb", "Sb", "Na", "Na", "Na", "Na", "Na", "Na", "Na", "Na", "Na", "Na", "Na", "Na", "Na"], "cell": [[5.463, 0.0, 0.0], [0.0, 5.463, 0.0], [-0.000104, -7.1e-05, 47.153256]], "positions": [[1.165518, 1.703971, 47.058395], [1.447001, 1.435782, 8.092261], [1.440894, 1.437016, 16.176298], [4.015892, 1.435749, 8.09241], [4.011017, 1.438914, 16.212123], [1.705884, 4.367345, 47.020229], [1.447032, 4.027198, 8.092222], [1.440831, 4.028665, 16.170544], [4.015922, 4.027166, 8.09237], [4.009958, 4.028, 16.20653], [0.056183, 5.460588, 2.215479], [0.000194, 5.462944, 10.234886], [0.038271, 5.452882, 18.344696], [2.627349, 2.737853, 2.147762], [2.730523, 2.731494, 10.235789], [2.648898, 2.741637, 18.336608], [1.362015, 1.374836, 4.134974], [1.333122, 1.385604, 12.138617], [1.347705, 1.372159, 20.322241], [4.118033, 1.399725, 4.082231], [4.129917, 1.385761, 12.138311], [4.137011, 1.404499, 20.143726], [1.329117, 4.050948, 4.137183], [1.332968, 4.07716, 12.138637], [1.366707, 4.107864, 20.349413], [4.102637, 4.068291, 4.071218], [4.129763, 4.077318, 12.138331], [4.124138, 4.07668, 20.178243], [5.444313, -0.005834, 5.961803], [5.462692, 5.462978, 14.042061], [2.761558, 2.73168, 6.015029], [2.732363, 2.731428, 14.041159], [2.904108, 2.625654, 22.154348], [-0.001693, 0.034267, -0.040798], [5.462962, 5.462974, 8.092316], [5.462291, 5.463255, 16.197146], [2.731462, 2.731474, 8.092316], [2.722537, 2.73333, 16.191974], [5.470776, 5.465893, 4.076102], [5.462943, 5.462961, 12.138474], [5.449784, 5.47016, 20.262574], [2.714748, 2.729458, 4.121463], [2.731443, 2.731461, 12.138474], [2.737337, 2.737838, 20.232481], [2.737889, 5.453139, 2.181084], [2.73163, 5.462969, 10.171486], [2.727292, 5.467401, 18.296119], [-0.001774, 2.733902, 2.252395], [0.000966, 2.731471, 10.267137], [-0.006634, 2.734211, 18.347701], [2.729343, 5.462172, 6.050953], [2.731256, 5.462953, 14.105462], [5.440017, 2.735471, 5.971528], [5.46192, 2.731451, 14.009811], [5.460874, 2.747861, 21.980223], [1.114336, 1.625122, 23.999229], [1.125834, 1.596392, 31.486206], [1.133153, 1.59338, 39.121997], [3.869623, 1.138159, 24.412284], [3.857333, 1.134964, 32.174907], [3.866582, 1.142582, 39.825834], [3.824485, 1.183234, 0.179609], [1.657808, 4.381576, 23.824914], [1.605457, 4.327892, 31.486206], [1.603211, 4.324882, 39.124754], [4.360591, 3.850903, 24.39342], [4.336958, 3.866464, 32.174907], [4.335967, 3.874674, 39.823898], [4.339863, 3.832909, 0.266991], [0.436449, 0.060963, 26.067591], [0.479934, 0.122792, 33.745894], [0.505148, 0.136664, 41.369914], [2.317255, 2.888255, 26.063293], [2.251356, 2.854292, 33.745894], [2.239765, 2.858257, 41.376142], [1.122311, 1.604543, 28.29491], [1.125834, 1.596392, 36.005582], [1.13851, 1.603142, 43.632418], [3.854108, 1.125504, 27.641262], [3.857334, 1.134964, 35.31688], [3.864716, 1.140967, 42.948298], [1.61581, 4.332951, 28.333002], [1.605458, 4.327892, 36.005582], [1.626148, 4.339172, 43.616047], [4.357464, 3.848907, 27.66805], [4.336958, 3.866464, 35.31688], [4.345626, 3.865364, 42.926903], [5.180598, 5.496003, 22.170248], [4.99077, 5.349114, 29.910342], [4.982857, 5.340066, 37.576569], [5.092665, 5.363357, 45.154181], [3.205039, 2.601119, 29.910391], [3.211434, 2.608566, 37.576569], [3.163413, 2.659528, 45.198422], [5.48383, 5.457496, 24.13438], [5.462896, 5.462928, 31.830556], [5.467822, 5.465454, 39.473755], [2.729921, 2.735247, 24.130969], [2.731396, 2.731429, 31.830556], [2.73194, 2.733569, 39.479125], [2.767892, 2.767774, -0.015931], [5.462688, 5.458193, 27.99136], [5.462896, 5.462928, 35.661231], [5.477862, 5.462046, 43.262857], [2.742139, 2.73505, 27.989159], [2.731396, 2.731429, 35.661231], [2.737384, 2.736272, 43.280802], [2.757294, 5.298373, 26.042042], [2.771044, 5.26498, 33.745894], [2.784325, 5.263931, 41.384017], [5.453193, 2.546199, 26.066419], [5.423246, 2.53348, 33.745894], [5.423698, 2.531492, 41.374948], [2.746691, 0.05535, 21.968232], [2.693808, 0.196892, 29.913174], [2.691747, 0.197878, 37.576569], [2.751181, 0.172924, 45.186492], [0.04265, 2.923245, 29.902956], [0.039545, 2.929378, 37.576569], [0.029503, 2.895159, 45.20823]]}}, "run_times": ["r²SCAN relaxation of a strained layer in the DFT code, 4 runs (20 atoms): 18 to 69 s each on 16 vCPUs (AMD EPYC, Intel Xeon).", "r²SCAN bands and permittivity of a strained layer in the DFT code, 2 runs (20 atoms): 55 to 204 s each on 16 vCPUs (AMD EPYC, Intel Xeon).", "r²SCAN, HSE06, dielectric-dependent hybrid and spin–orbit levels of a strained layer in the DFT code, 2 runs (20 atoms): 68 to 342 s each on 16 vCPUs (AMD EPYC, Intel Xeon).", "r²SCAN relaxation of the superlattice (120 atoms): 345 s on 16 vCPUs (Intel Xeon)."]}